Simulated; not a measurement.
{"formula": "Ba", "space_group": "Im-3m", "property": "surface energy and work function", "of": {"face": "(2 1 1)", "termination": "half a plane of Ba, with Ba at 2.07 Å beneath it as cut"}, "method": {"name": "r²SCAN on a slab", "program": "dft", "known_error": "In our r²SCAN tests, work functions were 0.2 eV too low on average and up to 0.7 (37 faces of 16 crystals), and five elements' mean surface energies within 21% of measurement; compounds' are untested."}, "notes": ["The surface stress is rough: in our test on one face of a metal, it went from 0.8 to 1.9 N/m with the mesh and the thickness.", "The cut leaves half of one plane on each side, and a face that ends in a whole plane can have very different values. The measurements needn't be of this ending.", "The cut breaks 25.4 Ba–Ba (4.39 to 5.07 Å) bonds per nm², for the two new faces together.", "The slab is bare and stoichiometric. A learned potential (PET-OMat) chose its cut and starting positions, from which r²SCAN relaxed it. A reconstruction may have been missed, and no other thickness was tried."], "caution": "Some of these results are doubtful; see the notes after them.", "structure": {"cell": {"a": 5.067}, "sites": [["Ba", "2a", 0, 0, 0]], "relaxed_in": "r²SCAN", "starting_structure": "a measured one from the Crystallography Open Database", "slab": {"atoms": 16, "thickness_A": 16.5, "surface_cell": {"a": 4.39, "b": 14.33, "gamma": 90.0}}}, "values": {"surface_energy_J_per_m2": 0.39, "work_function_eV": 2.31, "tensile_surface_stress_averaged_over_directions_N_per_m": 0.0, "outer_atoms_move_out_from_slab_middle_A": {"Ba": -0.17}}, "measured": ["The measured work function is 2.52 eV, at room temperature, by Fowler's photoelectric method, on a distilled film (Jamison and Cashman, Physical Review, 1936).", "A measured value depends on the face, and on how clean and flat the surface was.", "Measured on Ba (Im-3m): work function 2.5 eV (value at 0 K).", "Measured on Ba (Im-3m): work function 2.5 eV (approximate value, photoelectric)."], "ground_state": {"method": "r²SCAN", "program": "dft", "energy_above_hull_meV_per_atom": 0, "magnetic_order": "none"}, "notes_on_the_results": {"notes": ["The atoms of so soft a crystal can stay where the learned potential left them, with forces under the limit, so the outer atoms' moves are unsure.", "Another cut of this face gives 0.4 J/m²."]}, "run_times": {"this_property": ["The learned potential PET-OMat, first guess at the structure, which DFT may not use (1 atom): 9 s on 4 vCPUs (AMD EPYC).", "The learned potential PET-OMat, screening and relaxations of candidate slabs, 3 runs (at most 112 atoms): from 16 s (1 face) to 26 s (7 faces) on 16 vCPUs (AMD EPYC), summing to 59 s.", "r²SCAN relaxation in a fixed cell, 2 runs (cell with vacuum): 12 s (4 atoms, 81 k-points, 3 steps) and 21 s (6 atoms, 64 k-points, 4 steps) on 4 vCPUs (AMD EPYC).", "r²SCAN relaxation in a fixed cell, 3 runs (cell with vacuum): from 15 s (8 atoms, 54 k-points, 5 steps) to 23 s (16 atoms, 27 k-points, 4 steps) on 16 vCPUs (AMD EPYC), summing to 59 s.", "r²SCAN single point, 7 runs: from 11 s (1 atom, 3,211 k-points) to 42 s (2 atoms, 1,716 k-points) on 4 vCPUs (AMD EPYC), summing to 2.5 min.", "r²SCAN single point, 3 runs (cell with vacuum): from 13 s (8 atoms, 104 k-points) to 26 s (16 atoms, 52 k-points) on 16 vCPUs (AMD EPYC), summing to 54 s.", "Together these used 58 vCPU-minutes.", "These runs were for 5 cuts of its faces together."]}}